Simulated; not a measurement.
{"formula": "VOF3", "space_group": "Cm", "property": "band gap", "method": {"name": "HSE06, without phonons or spin–orbit coupling, but for the values that name the coupling", "program": "dft"}, "notes": ["HSE06's band edges were sought on its k-mesh, at points where the ground state's bands lie at or near their edges, and where its own levels pointed to a narrower gap. So a place that symmetry doesn't fix is usually taken from those bands, and is only rough.", "Coordinates of k are in the reciprocal axes of the conventional cell."], "structure": {"cell": {"a": 5.573, "b": 7.812, "c": 11.139, "beta": 92.6}, "sites": [["V", "2a", 0, 0, 0], ["V", "2a", 0.0258, 0, 0.4954], ["V", "2a", 0.4433, 0, 0.2475], ["V", "2a", 0.5246, 0, 0.7476], ["O", "2a", 0.2007, 0, 0.9066], ["O", "2a", 0.2241, 0, 0.149], ["O", "2a", 0.2244, 0, 0.3962], ["O", "2a", 0.7372, 0, 0.6603], ["F", "2a", 0.2615, 0, 0.6424], ["F", "2a", 0.6948, 0, 0.1599], ["F", "2a", 0.7225, 0, 0.9015], ["F", "2a", 0.7558, 0, 0.4082], ["F", "4b", 0.0048, 0.2129, 0.5382], ["F", "4b", 0.4555, 0.2864, 0.0379], ["F", "4b", 0.4736, 0.2126, 0.2907], ["F", "4b", 0.4784, 0.2131, 0.7853]], "relaxed_in": "r²SCAN+rVV10", "starting_structure": "a calculated one from the Materials Project"}, "values": {"band_gap_eV": 4.95, "gap_type": "direct", "valence_top_at": "near k = (0.73, 0, 0.21)", "conduction_bottom_at": "near k = (0.73, 0, 0.21)", "least_direct_gap_eV": 4.95, "band_gap_with_spin_orbit_eV": 4.95}, "ground_state": {"method": "r²SCAN+rVV10", "program": "dft", "energy_above_hull_meV_per_atom": 15, "band_gap_eV": 3.45, "magnetic_order": "none"}, "notes_on_the_results": {"notes": ["The conduction bands are as low at the zone-boundary point k = (0, 1, 0), to within 0.01 eV.", "Spin–orbit coupling doesn't change the gap in r²SCAN on this structure, and so is taken not to change HSE06's.", "The remaining notes are on the crystal's structure and ground state.", "The crystal's relaxation began in space group P1 with 20 atoms in the primitive cell, and ended within 0.03 Å of the higher symmetry of space group Cm.", "The crystal lies 15 meV per atom above another structure of this formula, one from our own calculations in space group P2_1/c."], "on_the_method": {"known_error": "In our tests on 35 oxides of early transition metals to which it gave over 4 eV, HSE06's gap was always wider than the measured one, mostly an edge of absorption, by 1.0 eV on average."}}, "run_times": {"this_property": ["HSE06 single point with band energies (20 atoms, 24 k-points, bands at 6 k-points): 35 s on 16 vCPUs (Intel Xeon).", "r²SCAN single point (20 atoms, 40 k-points): 38 s on 4 vCPUs (Intel Xeon).", "r²SCAN single point (20 atoms, 192 k-points): 17 s on 16 vCPUs (AMD EPYC).", "r²SCAN single point with band energies, 2 runs (20 atoms, 40 k-points): 7 s (bands at 54 k-points) and 18 s (bands at 155 k-points) on 16 vCPUs (AMD EPYC).", "r²SCAN single point with band energies (20 atoms, 40 k-points, bands at 15 k-points): 33 s on 4 vCPUs (Intel Xeon).", "r²SCAN+SOC single point with band energies (20 atoms, 40 k-points, with a search for the band edges over many further k-points): 52 s on 16 vCPUs (AMD EPYC).", "Together these used 39 vCPU-minutes.", "Of these, the runs added for a study of the band edges with spin–orbit coupling (methods run: r²SCAN, r²SCAN+SOC) used 30 vCPU-minutes.", "A calculation may also rest on runs that weren't added for it."]}}